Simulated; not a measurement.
{"formula": "Cd(C2H6OS)2(SCN)2", "space_group": "P-1", "property": "band gap under pressure", "method": {"name": "r²SCAN+rVV10, from cells of slightly less and more volume with the shape and atoms relaxed, at 0 K", "program": "dft", "known_error": "In our tests of r²SCAN on nine mostly stiff crystals without moments, the gap's dE/d ln V was on average 1.0 eV from the measured one and its dE/dP 7 meV per GPa, though a soft crystal's error per GPa can be many times that."}, "notes": ["Its molecules, chains or layers are only weakly bound to one another, so the modulus, and any slope per GPa, is rough.", "The remaining notes are on the crystal's structure and ground state.", "The gap in r²SCAN+rVV10 is typically 20 to 30% too narrow, by our tests."], "caution": "Some of these results are doubtful; see the notes after them.", "structure": {"cell": {"a": 5.837, "b": 7.786, "c": 8.081, "alpha": 112.37, "beta": 103.79, "gamma": 95.83}, "sites": [["N", "2i", 0.2532, 0.8104, 0.897], ["H", "2i", 0.0358, 0.7978, 0.5293], ["H", "2i", 0.1573, 0.435, 0.5891], ["H", "2i", 0.1198, 0.6043, 0.3608], ["H", "2i", 0.3203, 0.0752, 0.5406], ["H", "2i", 0.5257, 0.3003, 0.6869], ["H", "2i", 0.51, 0.1205, 0.772], ["Cd", "1a", 0, 0, 0], ["C", "2i", 0.0281, 0.332, 0.6006], ["C", "2i", 0.4078, 0.1806, 0.6843], ["C", "2i", 0.4116, 0.7742, 0.8327], ["O", "2i", -0.0069, 0.8984, 0.2345], ["S", "2i", 0.181, 0.2736, 0.7857], ["S", "2i", 0.3739, 0.284, 0.2615]], "relaxed_in": "r²SCAN+rVV10", "starting_structure": "a measured one from the Crystallography Open Database"}, "values": {"gap_slope_with_pressure_meV_per_GPa": -3.9, "gap_slope_with_log_volume_eV": 0.06, "least_direct_gap_slope_with_log_volume_eV": 0.07, "hydrostatic_bulk_modulus_GPa": 14.2}, "ground_state": {"method": "r²SCAN+rVV10", "program": "dft", "energy_above_hull_meV_per_atom": 238, "band_gap_eV": 4.36, "magnetic_order": "none"}, "notes_on_the_results": {"notes": ["With 2% less and more volume (steps of 0.02 in ln V), and the shape and atoms relaxed, the pressure changes by +0.31 and −0.26 GPa, which is a bulk modulus of 14.2 GPa. Each 1% of volume changes a by 0.31%, b by 0.47% and c by 0.13%, and the angles too.", "The r²SCAN+rVV10 gap changes by −1 meV when squeezed and by +1 meV when stretched, so dE/d ln V is 0.06 eV and dE/dP is −3.9 meV per GPa.", "The gap stays direct, so the least direct gap has nearly the same slope.", "A slope of under 1 eV in the volume is within the method's error, so even its sign is unsure.", "The remaining notes are on the crystal's structure and ground state.", "Its volume ends 6% smaller than in the measured structure from which it began. The calculation leaves out thermal and zero-point expansion."]}, "run_times": {"this_property": ["r²SCAN+rVV10 relaxation in a fixed cell, 11 runs (27 atoms, 140 k-points): from 14 s (2 steps) to 67 s (10 steps) on 16 vCPUs (AMD EPYC), summing to 7.3 min.", "r²SCAN+rVV10 single point with band energies, 3 runs (27 atoms, 36 k-points, bands at 70 k-points): 9 to 12 s each on 16 vCPUs (AMD EPYC), summing to 31 s.", "Together these used 2.1 vCPU-hours."]}}